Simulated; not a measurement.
{"film": "amorphous Ga–Zn oxide (Ga:Zn = 1:1)", "defect": "one added H", "method": "Plane-wave PAW DFT in VASP 6.6.1, with the potentials In_d, Ga_d_GW, Zn, O and H, at 450 eV, in a periodic amorphous cell of about 72 metal atoms, made self-consistent at the one k-point (¼, ¼, ¼). Each run begins with a rough one in PBEsol, which in a charged cell gives a BRMIX warning, as it starts from neutral atoms. Every run is a single point at a structure that r²SCAN relaxed in our DFT code, in a cell that a learned potential had quenched. A defect's structure is a minimum from a search about one site. It needn't be the lowest there, nor its charge the stable one. The cell has one defect for about 100 O, and a uniform background cancels any charge. Its O are matched to the perfect film's by the least movement, which also names any vacant site, and a distance from the defect is from the nearest of that site and its H. r²SCAN and LAK are meta-GGAs, and HSE06 is a screened hybrid. A quadrupole coupling, as NMR sees it, is C_Q = eQV_zz/h, where V_zz is the largest principal value in size of the electric field gradient at the nucleus, with the atoms at rest and no spin. η is that tensor's asymmetry, from 0 to 1, and near 1 the sign of C_Q means little. Q is 2.85783 for ²H, −25.58 for ¹⁷O, 772 for ¹¹⁵In, 107 for ⁷¹Ga and 122 for ⁶⁷Zn, in mb (Pyykkö, Mol. Phys. 116, 1328, 2018), the last good to 8%. The cores are frozen, so their polarisation is left out. The atoms described are any H, any hydroxyl's O, the nearest metal to any H on metal and, where electrons are trapped, the nearby metal or pair of metals whose spheres gain most s electrons in r²SCAN. Beside an H, those must also match the metals that hold the electrons in our DFT code. If that leaves no O or no metal, the most changed one is added, which is that within 4 Å whose 1s level the defect moves most, up or down. In, Ga and Zn count as bonded to O within 2.65, 2.35 and 2.5 Å, and to H within 2.45, 2.2 and 2.25, and H to O within 1.3.", "film's_making": "The film is modelled by 8 cubic, periodic and stoichiometric cells of 162 atoms, with no surface and no hydrogen of their own. A learned potential cooled each from a melt, at 10 K/ps from 1,900 to 700 K, at no pressure. r²SCAN relaxed the cells to zero pressure, though a cube keeps a shear stress of about 1 GPa, and aged them: it put a vacancy (neutral, and +2) or a proton at each O, or a hydride beside each metal atom, relaxed, undid that and relaxed again, and kept any form that was over 0.04 eV lower with no O–O or metal–metal bond. A wider search can still find lower ones. A sputtered or ALD film isn't made so, and its structure may differ.", "known_errors": "Against PySCF's r²SCAN with all electrons in 11 small molecules, the gradients at In, Ga and Zn were on average 10 to 12% too small with the usual potentials, and 2 to 4% with semicore ones, which free the next s and p shells. With either they were about 4% too small at O, and 3% too large at H. In four cells of amorphous InGaZnO₄, semicore potentials raised In's by 10%, Ga's by 9% and Zn's by 4%. No value here is corrected for that. In five defects' cells with the usual potentials, a cutoff of 600 eV or four k-points moved an element's in r²SCAN by under 1% on average. No larger cell was tried, and no second code has repeated a film.", "lab_check": "Against seven measured couplings of Zn, Ga and O in crystalline oxides and hydroxides, r²SCAN's median miss was 20%, which misses our bar of 15%, LAK's 20% and HSE06's 18%. r²SCAN's were 20 to 26% too small at three Ga, 43% at the one Zn, and up to 17% too large at three O. With semicore potentials, which we tried afterwards, its median miss was 18%. We found none at In or H, or in a film.", "series": "Quadrupole couplings: added H atoms in amorphous Ga–Zn oxide (Ga:Zn = 1:1)", "cell": {"name": "cell 2, site 102", "atoms_with_no_defect": "Ga36 Zn36 O90", "side_Å": 12.53, "film's_density_g/cm³": 5.17}, "charge": "−1", "hydrogen_is": "H on metal", "atoms_within_4_Å_of_the_defect_or_described_below,_by_their_numbers_in_this_cell,_xyz_in_Å": "H 162: 0.00 0.00 0.00; Zn 64: -0.61 1.18 0.85; Ga 34: -1.71 -1.22 -0.80; Ga 29: 1.42 -1.72 -0.99; O 78: -0.36 -2.41 -0.50; O 99: -1.73 0.29 -1.85; O 108: 1.28 2.30 0.64; O 140: 2.68 -0.21 -0.56; O 116: -2.41 -1.13 0.92; O 106: 0.56 -1.02 -2.57; O 102: 2.00 -0.11 2.09; Ga 23: 2.62 1.05 0.79; Ga 22: -0.06 0.88 -2.86; O 143: -0.54 1.14 2.80; O 126: -2.02 2.44 0.22; O 91: 1.51 1.94 -2.40; O 109: 2.22 -2.67 0.51; Ga 31: -1.66 -2.48 1.97; Ga 16: 1.55 3.15 -1.03; O 134: 0.09 -2.82 2.38; Ga 33: -2.49 2.26 -1.60; Ga 24: 1.02 0.54 3.54; Ga 19: 3.03 -1.62 1.79; O 136: -1.12 2.43 -2.81", "about_this_form": ["This form came from a search for H on metal, which usually isn't the lowest at this charge: in r²SCAN a hydroxyl beside a metal–metal bond is often lower."], "nuclei": [{"nucleus": "²H of atom 162", "is": "an H on metal", "neighbours_(and_how_many_O_each_metal_has)": "Zn at 1.58 Å (3 O); nearest O at 2.48 and 2.55 Å", "C_Q_MHz": {"r²SCAN": 0.066, "LAK": 0.068, "HSE06": 0.067}, "η": {"r²SCAN": 0.24, "LAK": 0.25, "HSE06": 0.24}}, {"nucleus": "¹⁷O of atom 136", "is": "the most changed O within 4 Å", "neighbours_(and_how_many_O_each_metal_has)": "Ga at 1.83 Å (5 O), Ga at 1.88 Å (5 O), Zn at 1.93 Å (5 O)", "from_the_defect_Å": 3.88, "in_the_perfect_film": "Ga at 1.82 Å (4 O), Ga at 1.88 Å (5 O), Zn at 2.00 Å (5 O)", "moved_from_there_Å": 0.27, "in_the_perfect_film_in_r²SCAN": {"C_Q_MHz": 4.72, "η": 0.76}, "C_Q_MHz": {"r²SCAN": 4.06, "LAK": 3.78, "HSE06": 4.28}, "η": {"r²SCAN": 0.81, "LAK": 0.84, "HSE06": 0.79}}, {"nucleus": "⁶⁷Zn of atom 64", "is": "the nearest metal to an H on metal", "neighbours": "O at 1.95, 2.00 and 2.21 Å; H at 1.58 Å; nearest metal Ga at 3.11 Å", "from_the_defect_Å": 1.58, "in_the_perfect_film": "O at 1.95, 1.97, 2.00 and 2.11 Å; nearest metal Zn at 3.08 Å", "moved_from_there_Å": 0.18, "in_the_perfect_film_in_r²SCAN": {"C_Q_MHz": -22.5, "η": 0.74}, "C_Q_MHz": {"r²SCAN": 29.2, "LAK": 29.9, "HSE06": 30.0}, "η": {"r²SCAN": 0.84, "LAK": 0.82, "HSE06": 0.85}}], "other_atoms_within_4_Å": {"columns": "the atom (and its neighbours), its distance from the defect in Å, C_Q in MHz in the perfect film in r²SCAN, the same here in r²SCAN, LAK and HSE06, and η here in r²SCAN", "rows": ["Ga 34 (4 O) 2.24 -7.3 -22.6 -22.8 -23.5 0.97", "Ga 29 (5 O) 2.44 22.8 21.6 21.8 22.1 0.49", "O 78 (Ga2Zn) 2.49 4.70 4.98 4.75 5.10 0.81", "O 99 (Ga4, was Ga2Zn) 2.55 4.53 -2.23 -2.11 -2.29 0.92", "O 108 (Ga2Zn2) 2.71 1.86 2.67 2.56 2.76 0.24", "O 140 (Ga3) 2.74 5.96 5.81 5.51 5.98 0.17", "O 116 (Ga2Zn) 2.81 4.89 4.95 4.69 5.13 0.36", "O 106 (Ga3) 2.82 6.07 6.38 6.12 6.49 0.46", "O 102 (Ga3) 2.90 4.82 5.33 5.01 5.51 0.59", "Ga 23 (4 O) 2.93 -15.8 14.0 14.0 14.6 0.86", "Ga 22 (5 O) 2.99 12.6 -18.1 -18.2 -18.7 0.94", "O 143 (Ga2Zn) 3.07 5.87 5.49 5.12 5.68 0.25", "O 126 (GaZn3) 3.18 2.89 2.19 2.08 2.27 0.89", "O 91 (Ga2Zn) 3.44 4.44 4.79 4.54 4.91 0.55", "O 109 (Ga3) 3.51 3.88 4.16 3.94 4.29 0.54", "Ga 31 (4 O) 3.57 12.4 13.6 13.7 14.1 0.92", "Ga 16 (4 O) 3.66 -21.2 -20.5 -20.5 -21.6 0.23", "O 134 (Ga2Zn) 3.69 5.01 5.08 4.70 5.27 0.55", "Ga 33 (5 O, was 4 O) 3.72 -16.6 -10.8 -10.9 -11.1 0.75", "Ga 24 (4 O) 3.73 -13.5 14.0 13.9 14.6 0.98", "Ga 19 (4 O) 3.87 9.5 8.2 8.2 8.5 0.27"]}, "run_times": ["r²SCAN ground state, with core levels and field gradients, in VASP, 2 runs (162 to 163 atoms): 400 to 567 s each on 16 vCPUs (Intel Xeon).", "LAK ground state, with core levels and field gradients, in VASP (163 atoms): 506 s on 16 vCPUs (Intel Xeon).", "HSE06 ground state, with core levels and field gradients, in VASP (163 atoms): 3,513 s on 16 vCPUs (Intel Xeon)."]}